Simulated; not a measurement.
{"formula": "CsHgF3", "space_group": "Pm-3m", "property": "effective masses", "method": {"name": "r²SCAN without spin–orbit coupling or phonons, as the bare bands' conductivity masses, averaged over each edge's carriers at 300 K", "program": "The DFT code and BoltzTraP2 26.3.1"}, "notes": ["The distance to the next band is the least at one k-point, among the states within 0.1 eV of the edge.", "Spin–orbit coupling on its heavy atoms can change the masses markedly.", "The remaining notes are on the crystal's structure and ground state.", "The gap of a halide in r²SCAN is typically 25 to 35% too narrow, by our tests.", "With spin–orbit coupling a gap in r²SCAN is usually too narrow, so it needn't be nearer the real one than the gap without."], "caution": "Some of these results are doubtful; see the notes after them.", "structure": {"cell": {"a": 4.586}, "sites": [["Cs", "1a", 0, 0, 0], ["Hg", "1b", 0.5, 0.5, 0.5], ["F", "3c", 0, 0.5, 0.5]], "relaxed_in": "r²SCAN", "starting_structure": "a measured one from the Crystallography Open Database"}, "values": {"electron_mass_mₑ": 0.36, "electron_density_of_states_mass_mₑ": 0.36, "effective_density_of_conduction_states_at_300_K_per_cm3": 5.3e+18, "conduction_bottom_at": "Γ", "distance_to_the_next_conduction_band_eV": "over 5", "hole_mass_mₑ": 0.9, "hole_density_of_states_mass_mₑ": 6.1, "effective_density_of_valence_states_at_300_K_per_cm3": 3.8e+20, "valence_top_at": "R", "distance_to_the_next_valence_band_eV": 0.0}, "ground_state": {"method": "r²SCAN", "program": "dft", "energy_above_hull_meV_per_atom": 0, "magnetic_order": "none"}, "notes_on_the_results": {"notes": ["Electrons, whose edge lies at Γ: 0.36 mₑ in all directions. Their density-of-states mass, with all bands and valleys, is 0.36 mₑ. At the edge's own wavevector, the next band lies 5.89 eV higher. Among the states within 0.1 eV of the edge, that vertical distance falls to about 5.82 eV.", "Two bands meet at the valence top.", "HSE06 puts the valence top at M, so the holes' masses may differ from these.", "The gap of these bands, 1.23 eV, is well under HSE06's with spin–orbit coupling, 2.32, so their edges may be other states than the real ones, or have other shapes."], "on_the_method": {"known_error": "These bands' gap is far from HSE06's, which our tests don't cover, and a light band's mass can then be off by a factor of two or more."}}, "run_times": {"this_property": ["r²SCAN single point with band energies, 7 runs (5 atoms, 5×5×5 k-mesh): from 5 s (bands at 25 k-points) to 13 s (bands at 320 k-points) on 4 vCPUs (AMD EPYC), summing to 54 s.", "BoltzTraP2, band interpolation and Boltzmann transport (5 atoms, 3 bands, 379 irreducible k-points): 31 s on 4 vCPUs (AMD EPYC).", "Together these used 5.7 vCPU-minutes."]}}